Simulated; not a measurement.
{"formula": "Ba2MgAl2", "space_group": "C2/m", "property": "Bader charges", "method": {"name": "r²SCAN, with Bader's analysis of the density", "program": "our DFT code", "known_error": "In our tests on over 100 crystals, our DFT code's and VASP's mean charges of an element differed by 0.01 e in the median, and by about 0.3 e at most, in perchlorates, where our DFT code's match a calculation with all the electrons."}, "notes": ["Sites are numbered by element in the order of the structure's list, and are given only where an element's atoms differ by 0.05 e or more.", "A Bader charge is not an oxidation state: in a salt it's usually smaller, and in an alloy it also counts how the atoms share the space.", "Our own script averages the atoms' charges, and gives any maximum of the density on a bond between two like atoms of a non-metal or metalloid to those atoms.", "Electrons between the atoms, as in an electride, count as an atom's unless the density has a maximum there."], "structure": {"cell": {"a": 11.767, "b": 5.327, "c": 12.001, "beta": 115.68}, "sites": [["Ba", "4i", 0.0907, 0, 0.383], ["Ba", "4i", 0.3134, 0, 0.8267], ["Mg", "4i", 0.359, 0, 0.1364], ["Al", "4i", 0.0786, 0, 0.9477], ["Al", "4i", 0.4008, 0, 0.3968]], "relaxed_in": "r²SCAN", "starting_structure": "a calculated one from the Alexandria database"}, "values": {"mean_charges_e": {"Ba": 1.06, "Mg": 1.05, "Al": -1.59}, "charges_of_unlike_sites_e": {"Al1": -1.68, "Al2": -1.5}, "mean_basin_volumes_Å3": {"Ba": 33.2, "Mg": 13.5, "Al": 44.8}}, "ground_state": {"method": "r²SCAN", "program": "our DFT code", "energy_above_hull_meV_per_atom": 67, "magnetic_order": "none"}, "run_times": {"this_property": ["Our DFT code, r²SCAN single point with Bader charges (10 atoms, 288 k-points): 12 s on 16 vCPUs (AMD EPYC)."]}}